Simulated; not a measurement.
{"formula": "Ag2GeS3", "space_group": "Cmc2_1", "property": "large polarons", "method": {"name": "r²SCAN, by Fröhlich's model and Feynman's solution of it, from the band masses, the Born charges and the vibrations at Γ", "program": "dft", "known_error": "In our tests on six simple semiconductors and halides, the electrons' coupling lay within 20% of the value that follows from measurements in five (listed by Devreese, arXiv:cond-mat/0004497) and was half of it in CuCl (whose measured phonon we took from memory), and holes, edges of d or f bands and compounds of Pb, Bi or Po weren't tested."}, "notes": ["Masses are in electron masses, at the polar phonons' energy from each band edge, and α is the Fröhlich coupling. The model leaves out short-range forces, which can trap a carrier whatever its α.", "Here k is in the reciprocal vectors of the cell that is given.", "The remaining notes are on the crystal's structure and ground state.", "r²SCAN puts Cu's and Ag's filled d levels too high, so such a compound's gap is typically 0.6 to 1.1 eV too narrow, and can close."], "caution": "Some of these results are doubtful; see the notes after them.", "structure": {"cell": {"a": 11.823, "b": 7.039, "c": 6.45}, "sites": [["Ag", "8b", 0.1553, 0.1472, 0], ["Ge", "4a", 0, 0.3411, 0.4718], ["S", "4a", 0, 0.3587, 0.8354], ["S", "8b", 0.1563, 0.196, 0.389]], "relaxed_in": "r²SCAN", "starting_structure": "a calculated one from the Materials Project"}, "values": {"electron_frohlich_coupling": 0.408, "electron_polaron_binding_meV": 12, "electron_polaron_mass_m_e": 0.2, "hole_frohlich_coupling": 0.939, "hole_polaron_binding_meV": 28, "hole_polaron_mass_m_e": 1.3, "mean_longitudinal_polar_phonon_meV": 29}, "ground_state": {"method": "r²SCAN", "program": "dft", "energy_above_hull_meV_per_atom": null, "magnetic_order": "none"}, "notes_on_the_results": {"notes": ["ε∞ is 7.19 and ε₀ is 10.3, and 1/ε∞ − 1/ε₀, as a mean over directions, is 0.0421. The longitudinal polar modes that screen most lie between 12 and 53 meV. One mean stands for them only roughly.", "Electrons, at Γ: the conductivity mass is 0.18, and α uses ⟨√m⟩² = 0.18. Summed over the polar modes, α is 0.41, and with a mean phonon of 29 meV the length √(ħ/2mω) is 27.0 Å. The polaron is bound by 11.8 meV, and its mass is 0.20.", "Holes, at a point near k = (1, 0.22, 0): the conductivity mass is 1.1, and α uses ⟨√m⟩² = 0.97. Summed over the polar modes, α is 0.94, and with a mean phonon of 29 meV the length √(ħ/2mω) is 11.6 Å. The polaron is bound by 27.7 meV, and its mass is 1.3. At 0.20 Å⁻¹ from this edge the band is still within 0.03 eV of it, where even the heaviest fitted mass would put it 0.10 eV away. So the band is flatter along that way than the model takes it to be, or has another valley there, and these carriers' values are rough.", "Each band within 0.12 eV of an edge is calculated out to 0.4 Å⁻¹ from it, and interpolated smoothly between the calculated directions. The conductivity mass is from the carriers' mean squared speed in those bands, by Boltzmann's weights. Their kT is set to two fifths of the phonons' energy, so that a parabolic band's current would be carried at that energy.", "For the coupling and the range of masses, a band is taken as a parabola in each direction, which understates α and the polaron's mass where it flattens further out. Where it doesn't reach the phonons' energy, the parabola is fitted where it comes nearest to that, and is rough. In the coupling, a split-off band counts by its Boltzmann factor at 300 K, or is left out if it's over 0.04 eV away and flat in some direction. A polaron's mass is the conductivity mass times the factor that Feynman's whole solution gives for the ellipsoid that best fits its band.", "With so narrow a calculated gap, ε∞ and a light band's mass can be far off, and the polarons' values with them."]}, "run_times": {"this_property": ["r²SCAN DFPT Γ-point phonons, permittivity and Born charges with their ground state (12 atoms, 96 k-points, 1,024-point k-mesh for the field's response in a reduced basis): 16 min on 16 vCPUs (Intel Xeon).", "r²SCAN single point with band energies, 2 runs (12 atoms, 96 k-points): 13 s (bands at 99 k-points) and 16 s (bands at 56 k-points) on 16 vCPUs.", "r²SCAN single point with band energies (12 atoms, 96 k-points, bands at 1 k-point): 26 s on 4 vCPUs (Intel Xeon).", "Together these used 4.5 vCPU-hours."]}}